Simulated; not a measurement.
{"formula": "ZnS", "space_group": "P6_3mc", "property": "point defect", "of": {"defect": "Al on Zn's site", "site": ["Zn", "2b", "1/3", "2/3", 0.3751]}, "method": {"name": "r²SCAN supercell at one k-point, searched from several starting structures in PBEsol, corrected for its size, and set against HSE06's band edges", "program": "VASP 6.6.1, with our DFT code for the band edges and the permittivity, and pydefect 0.10.1 for the correction", "known_error": "Twenty donors' levels were 0.15 eV from measured ones on average, but the seven deeper than 0.1 eV were 0.4 off and the worst 1.4; formation energies were 0.5 eV off for Schottky and Frenkel pairs, nearly all in halides, and a like calculation of neutral oxygen vacancies was 0.8 eV off."}, "notes": ["The remaining notes are on the crystal's structure and ground state.", "The gap in r²SCAN is typically 20 to 30% too narrow, by our tests."], "caution": "Some of these results are doubtful; see the notes after them.", "structure": {"cell": {"a": 3.81, "c": 24.913}, "sites": [["Zn", "2a", 0, 0, 0], ["Zn", "2b", "1/3", "2/3", 0.1249], ["Zn", "2b", "1/3", "2/3", 0.3751], ["Zn", "2b", "1/3", "2/3", 0.75], ["S", "2a", 0, 0, 0.0937], ["S", "2b", "1/3", "2/3", 0.2186], ["S", "2b", "1/3", "2/3", 0.4688], ["S", "2b", "1/3", "2/3", 0.8438]], "relaxed_in": "r²SCAN", "starting_structure": "a measured one from the Crystallography Open Database"}, "values": {"host_band_gap_eV": 3.39, "stable_charges": [1, 0], "transition_levels": [{"charges": "+1/0", "above_valence_band_eV": 3.35, "below_conduction_band_eV": 0.04, "kind": "shallow donor"}], "formation_energy_with_fermi_level_at_valence_band_top_eV": {"+1": -2.02, "0": 1.33, "-1": 5.17}, "formation_energy_with_fermi_level_in_mid_gap_eV": -0.32, "growth_for_these_energies": {"favours_the_defect": "most", "chemical_potentials_from_elements_at_0_K_eV": {"Al": -0.29, "Zn": 0.0}, "in_equilibrium_with": ["elemental Zn", "solid ZnAl₂S₄ from the Materials Project"]}}, "measured": ["Measured on ZnS (phase not stated): defect level below the conduction band 180 meV, or 0.18 eV (for Al, donor).", "Measured on ZnS (phase not stated): defect level below the conduction band 0.1 eV (for Al, donor, Al on Zn site).", "Measured on ZnS (phase not stated): defect level below the conduction band 180 meV (for Al, donor).", "Measured on ZnS (phase not stated): defect level below the conduction band 74 meV (for Al, donor, cation site)."], "ground_state": {"method": "r²SCAN", "program": "our DFT code", "energy_above_hull_meV_per_atom": 0, "magnetic_order": "none"}, "notes_on_the_results": {"notes": ["Charges from +1 to −1 were calculated, in a supercell of 112 atoms whose images lie 10.1 Å apart. There, at one mean-value k-point, away from Γ, VASP relaxed twelve defect structures with PBEsol, and then, with r²SCAN, the best at each charge that the defect held. A relaxation stops, often at its first step in the second functional, once it is predicted to gain under 4 meV more in the first or 8 meV in the second, and that gain is counted. One that runs out of steps may have up to 50 meV left. The size correction (after Kumagai and Oba) uses a static permittivity of 8.5 to 8.6 by axis. Of three sites it is on the one that is lowest at a charge of +1, by 0.00 and 0.02 eV in PBEsol. Its other charges were started only there, and on another site its levels may differ. Of the four sites that Zn has, only three were calculated.", "Aligned by the mean electrostatic potential, HSE06's valence-band top lies 0.46 eV below r²SCAN's, and its conduction-band bottom 0.20 eV above r²SCAN's, whose gap is 2.72 eV with the supercell's settings. Unless it is said below, a deep level stays put while those edges move, so its depth changes by that edge's shift.", "The level (+1/0) is shallow: no deeper state of its electron was found by a search that began in PBEsol, and a hydrogen-like model with a calculated band mass of 0.2 free-electron masses binds it by roughly 0.038 eV. No negative state was found to be stable in the gap (though the crossing (+1/−1) lies only 0.21 eV inside the conduction band).", "At a charge of +1, it has 4 S at 2.27 Å, where Zn had 4 S at 2.33 Å.", "At a charge of −1 it or the atoms near it can rearrange, but the best such structure that was found misses being stable by 0.45 eV where it comes nearest: it has 4 S at 2.32 to 2.56 Å and 1 Zn at 2.45 Å, where Zn had 4 S at 2.33 Å, and lies 0.5 Å off the site, and one Zn atom has moved 1.2 Å towards the defect's site.", "With the Fermi level less than 2.02 eV above the valence-band top its energy is below zero, so it would form until it had pushed the Fermi level back.", "Only the nearest neighbours are listed, so longer bonds may be left out. HSE06 often makes so wide a gap too narrow, by a few tenths of an eV or, in the widest, by over 2 eV, so levels may lie further from one edge or both than is given, and one just inside the true gap may be missed. The edges' error also passes into the formation energies of charged states, and of those with a shallow or localised carrier.", "Another form of this crystal is 1 meV per atom lower, so this one may be unstable to a distortion that this supercell can't hold."]}, "run_times": {"this_property": ["Our DFT code, r²SCAN single point (16 atoms, 36 k-points): 8 s on 4 vCPUs (Intel Xeon 6975P-C).", "Our DFT code, HSE06 single point (16 atoms, 36 k-points): 28 s on 16 vCPUs (AMD EPYC).", "Our DFT code, r²SCAN single point with band energies (16 atoms, 128 k-points, bands at 4 k-points): 19 s on 4 vCPUs (Intel Xeon 6975P-C).", "Our DFT code, r²SCAN DFPT Γ-point phonons, permittivity and Born charges with their ground state (16 atoms, 98 k-points, further k-points of its own for the field's response): 97 s on 16 vCPUs (AMD EPYC).", "pydefect, finite-size charge corrections, 15 runs: 2 to 5 s each on 4 vCPUs, summing to 43 s.", "Its runs, timed or not, include those on the perfect crystal, and any on an element, but not those behind its hull of competing phases."]}}